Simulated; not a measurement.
{"formula": "BaYTe2", "space_group": "R-3m", "property": "electric field gradients and quadrupole couplings", "method": {"name": "r²SCAN+rVV10", "program": "dft", "known_error": "In our tests on 74 crystals, 83 quadrupole couplings of various elements lay typically 10% from the measured ones, and within 25% four times in five, though small ones can be far off."}, "notes": ["The gradients are for atoms at rest. Vzz is the tensor's principal value of largest size. A coupling is the size of eQVzz/h, for the isotope's tabulated quadrupole moment Q (Stone, IAEA, INDC(NDS)-0833, 2021).", "Spin–orbit coupling is left out, which can move the gradients at and beside Te. In our tests it moved some heavy elements' by next to nothing, and Bi's in Bi₂Se₃ by over half."], "caution": "Some of these results are doubtful; see the notes after them.", "structure": {"cell": {"a": 4.543, "c": 23.321}, "sites": [["Ba", "3a", 0, 0, 0], ["Y", "3b", 0, 0, 0.5], ["Te", "6c", 0, 0, 0.2389]], "relaxed_in": "r²SCAN+rVV10", "starting_structure": "a calculated one from the Alexandria database"}, "values": {"sites": {"Ba": {"Vzz_1e21_V_per_m2": -2.87, "asymmetry": 0.0, "Vzz_axis": "along c", "isotope": "137Ba", "quadrupole_coupling_size_MHz": 16.4, "highest_NQR_line_MHz": 8.2}, "Y": {"Vzz_1e21_V_per_m2": 0.06, "asymmetry": 0.0}, "Te": {"Vzz_1e21_V_per_m2": -1.26, "asymmetry": 0.0}}}, "ground_state": {"method": "r²SCAN+rVV10", "program": "dft", "energy_above_hull_meV_per_atom": 24, "magnetic_order": "none"}, "notes_on_the_results": {"notes": ["At Y and Te, a coarser mesh of k-points may change the gradient by up to a quarter, or by 0.04 × 10²¹ V/m² where it is small."]}, "run_times": {"this_property": ["r²SCAN+rVV10 single point with electric field gradients, 2 runs (4 atoms): 10 s (2,916 k-points) and 17 s (8,000 k-points) on 16 vCPUs (AMD EPYC)."]}}